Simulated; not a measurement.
{"layers_of": "NH", "formula": "HN", "series": "Only the coverage changes.", "face": "Ru(10-11)", "about": "Part of a network of reactions for the thermal atomic layer deposition of Ru on itself. The slab was cut from the crystal at rev-vdW-DF2's lattice (a = 2.711, c = 4.276 Å), and is 6.5 Å thick, with its lowest 50% of atoms held. In rev-vdW-DF2 its surface energy is 10% above that of the lowest face that was tried, (0001). In rev-vdW-DF2's tests of this slab with Cl, CO and an adatom, a finer k-mesh than the energies' moved an energy of adsorption by up to 0.02 eV (1.0%), a wider cell (where the site was the same) by 0.008 eV (0.4%), and more held layers by 0.09 eV (4.8%), where the percentages are of those energies' mean size.", "method": "Plane-wave PAW DFT in our DFT code. rev-vdW-DF2 made the structures and vibrations, from starts that learned potentials proposed, and r²SCAN+rVV10, optB88-vdW and RPBE are single points on those structures. optB88-vdW is close kin to rev-vdW-DF2, so their agreement shows little. RPBE has no dispersion, so it binds large fragments too weakly, to the slab and to each other. A star marks what is adsorbed. Energies are electronic, with no zero-point energy unless they say so. PET-MAD ran with D3 dispersion. The slab is Ru56, with its lowest 28 atoms held, in a cell of 0.93 nm² by 22.5 Å, with a dipole correction. Its k-mesh is 2×2 shifted for structures and 3×3 for energies, which are extrapolated from a Gaussian smearing of 0.2 eV. Each energy had a search for lower electronic states. rev-vdW-DF2's also tested for a magnet, and the other methods have spin only where it found one. Each layer is the lowest that was found with every copy whole and touching the slab, and with no atom of the slab over about 1.8 Å from its site. It has to repeat with the cell, so an order that doesn't fit is missed. Copies may not come within bonding distance, of about 1.25 single bonds, except by metal, Si or B atoms, or as bare P. Nothing here tests a layer against breaking up, or against a compound of the film.", "known_errors": ["Against 9 binding energies of H, O and small molecules on Ru, Rh and Ir, derived from measurements, the mean absolute error was 0.33 eV (29% of the mean size) in rev-vdW-DF2, 0.49 (43%) in r²SCAN+rVV10, 0.33 (29%) in optB88-vdW and 0.29 (25%) in RPBE. In rev-vdW-DF2, all of them were too strong. RPBE's error is mostly that of NH₃ and two alkanes, which it binds too weakly or not at all. In rev-vdW-DF2, 7 differences between them of over 0.2 eV (0.61 on average) were 25% off, and 100% had the right sign. So rev-vdW-DF2 missed our pass mark (0.2 eV and 25%, with differences under 50% off and 85% right in sign). Trends between faces are barely tested. No measured case had a halogen, a precursor or a large ligand, or was on Mo or a compound.", "Against the 7 densest layers seen in vacuum on Ru and Rh, the mean absolute error was 0.10 of a layer (17% of the mean size) in rev-vdW-DF2, 0.14 (23%) in r²SCAN+rVV10, 0.10 (17%) in optB88-vdW and 0.08 (14%) in RPBE. Ours end where one more molecule binds by under 30 kT, partly at assumed temperatures, and Cl's and Br's were 56% and 31% too dense in rev-vdW-DF2, though slow sticking may limit the measured ones. Against 2 measured falls of binding with coverage on Ru, the mean absolute error was 0.18 eV (41% of the mean size) in rev-vdW-DF2, 0.15 (34%) in r²SCAN+rVV10, 0.18 (40%) in optB88-vdW and 0.07 (16%) in RPBE. So rev-vdW-DF2 met our pass mark (20% in the layers, and 0.2 eV and 50% in the falls). No measured case was of a large ligand, or on Mo or a compound.", "For 42 random fragments and faces, a search twice as long from another seed differed by 0.010 eV a copy on average over 216 counts (4% of their mean change with coverage), and 0.24 at worst, where no atom of the slab had moved by over 0.8 Å. Where one had, it was 0.037 eV a copy on average over 69 counts (11% of their mean change with coverage), and 0.23 at worst.", "In 54 random cases with no spin in the narrower cells, VASP's r²SCAN+rVV10 gave the changes in a copy's mean energy with coverage within 0.011 eV of this program's on average (2.4% of their mean size), and 0.05 eV at worst."], "search": "At each count the learned potential PET-MAD began 64 to 96 relaxations, of ordered and random arrangements and of changes to the lowest. Another learned potential also ranked the lowest, with short anneals. DFT relaxed up to 4 of each count, and a lower one may exist.", "reaction": "NH3(g) → NH* + H2(g)", "how_to_read": "A further copy's energy is the mean for those added since the row before. Structures have z from the clean slab's highest atom. Distances between copies leave out H. Only the last listed copy vibrates, with everything else still, and it needn't be a typical one.", "clean_face_in_rev-vdW-DF2": {"sides_Å": [[9.76, 0.0], [-4.88, 9.49]], "repeats_of_its_smallest_cell": 7, "work_function_eV": 5.2, "highest_atoms_Å": "Ru 1.23 8.14 -2.28; Ru 1.23 5.43 -2.28; Ru 6.10 6.79 -2.28; Ru 1.23 2.72 -2.28; Ru 6.10 4.07 -2.28; Ru 1.23 0.01 -2.28; Ru 6.10 1.36 -2.28; Ru 3.48 6.78 -1.94; Ru 3.48 4.07 -1.94; Ru -1.40 5.43 -1.94; Ru 3.48 1.36 -1.94; Ru -1.40 2.72 -1.94; Ru -1.40 8.14 -1.94; Ru 8.35 0.00 -1.94; Ru 0.13 6.78 -0.28; Ru 0.13 4.07 -0.28; Ru 5.01 5.43 -0.28; Ru 0.13 1.36 -0.29; Ru 5.01 2.72 -0.28; Ru 5.01 8.14 -0.29; Ru 5.01 0.01 -0.28; Ru 2.35 8.14 0.00; Ru 2.35 5.43 0.00; Ru -2.53 6.78 0.00; Ru 2.35 2.72 0.00; Ru 7.22 4.07 0.00; Ru 2.35 0.01 0.00; Ru 7.22 1.36 0.00"}, "layers": [{"copies": 1, "per_nm²": 1.1, "each_further_copy_eV": {"rev-vdW-DF2": -0.98, "r²SCAN+rVV10": -1.02, "optB88-vdW": -0.95, "RPBE": -0.41, "range": "0.61 eV, 73% of their mean size (0.07 eV without RPBE)", "signs": "agree"}, "in_rev-vdW-DF2": {"copies_by_their_bonds": {"N to 4 Ru": 1}, "bonds_to_the_slab_Å": {"N–Ru": "2.12 to 2.17"}, "mean_bader_charge_e": -0.69, "work_function_eV": 4.89, "largest_move_of_a_slab_atom_Å": 0.06, "the_last_copy's_wavenumbers_cm-1": "324 346 458 816 819 3313", "structure_Å": "N -1.16 2.71 0.89; H -1.05 2.71 1.91"}}, {"copies": 4, "per_nm²": 4.3, "each_further_copy_eV": {"rev-vdW-DF2": -0.86, "r²SCAN+rVV10": -0.89, "optB88-vdW": -0.83, "RPBE": -0.29, "range": "0.60 eV, 84% of their mean size (0.06 eV without RPBE)", "signs": "agree"}, "mean_of_all_copies_eV": {"rev-vdW-DF2": -0.89, "r²SCAN+rVV10": -0.92, "optB88-vdW": -0.86, "RPBE": -0.32}, "in_rev-vdW-DF2": {"copies_by_their_bonds": {"N to 4 Ru": 3, "N to 3 Ru": 1}, "bonds_to_the_slab_Å": {"N–Ru": "2.01 to 2.21"}, "to_the_nearest_other_copy_Å": "3.10 to 4.93", "mean_bader_charge_e": -0.69, "work_function_eV": 4.04, "largest_move_of_a_slab_atom_Å": 0.09, "the_last_copy_is_bonded": "N to 3 Ru", "the_last_copy's_wavenumbers_cm-1": "369 397 592 686 718 3354", "structure_Å": "N 3.68 1.34 0.88; H 3.78 1.34 1.91; N 3.64 6.80 0.89; H 3.74 6.81 1.91; N -1.14 2.68 0.91; H -1.01 2.65 1.93; N 6.40 5.44 1.29; H 6.25 5.48 2.31"}}, {"copies": 7, "per_nm²": 7.6, "each_further_copy_eV": {"rev-vdW-DF2": -0.56, "r²SCAN+rVV10": -0.56, "optB88-vdW": -0.54, "RPBE": -0.03, "range": "0.53 eV, 125% of their mean size (0.02 eV without RPBE)", "signs": "too near zero to tell"}, "mean_of_all_copies_eV": {"rev-vdW-DF2": -0.75, "r²SCAN+rVV10": -0.77, "optB88-vdW": -0.72, "RPBE": -0.2}, "in_rev-vdW-DF2": {"copies_by_their_bonds": {"N to 3 Ru": 4, "N to 4 Ru": 3}, "bonds_to_the_slab_Å": {"N–Ru": "2.00 to 2.19"}, "to_the_nearest_other_copy_Å": "3.02 to 3.29", "mean_bader_charge_e": -0.68, "work_function_eV": 3.29, "largest_move_of_a_slab_atom_Å": 0.11, "the_last_copy_is_bonded": "N to 4 Ru", "the_last_copy's_wavenumbers_cm-1": "316 350 484 852 866 3310", "structure_Å": "N 3.71 1.34 0.95; H 3.86 1.34 1.97; N 6.39 2.73 1.29; H 6.23 2.70 2.30; N -3.35 8.14 1.31; H -3.55 8.15 2.31; N 0.71 8.14 1.17; H 0.58 8.14 2.19; N 3.71 6.75 0.93; H 3.86 6.75 1.95; N 1.51 4.04 1.31; H 1.32 4.03 2.32; N -1.15 5.43 0.95; H -1.00 5.43 1.97"}}, {"copies": 9, "per_nm²": 9.7, "each_further_copy_eV": {"rev-vdW-DF2": -0.01, "r²SCAN+rVV10": -0.05, "optB88-vdW": 0.02, "RPBE": 0.62, "range": "0.67 eV, 383% of their mean size (0.07 eV without RPBE)", "signs": "differ, but only by RPBE's"}, "mean_of_all_copies_eV": {"rev-vdW-DF2": -0.58, "r²SCAN+rVV10": -0.61, "optB88-vdW": -0.56, "RPBE": -0.01}, "in_rev-vdW-DF2": {"copies_by_their_bonds": {"N to 3 Ru": 6, "N to 4 Ru": 3}, "bonds_to_the_slab_Å": {"N–Ru": "1.97 to 2.27"}, "to_the_nearest_other_copy_Å": "2.78 to 3.00", "mean_bader_charge_e": -0.66, "work_function_eV": 2.78, "largest_move_of_a_slab_atom_Å": 0.16, "the_last_copy_is_bonded": "N to 3 Ru", "the_last_copy's_wavenumbers_cm-1": "382 445 603 716 749 3303", "structure_Å": "N -1.22 5.34 0.98; H -1.10 5.35 2.00; N -1.17 8.28 0.96; H -1.03 8.28 1.98; N 3.70 9.45 0.93; H 3.83 9.43 1.95; N 5.60 1.27 1.16; H 5.45 1.27 2.17; N 5.56 4.07 1.14; H 5.42 4.07 2.16; N 1.49 1.28 1.29; H 1.32 1.32 2.30; N 5.59 6.87 1.15; H 5.41 6.88 2.17; N 1.50 4.06 1.30; H 1.32 4.04 2.31; N 1.55 6.87 1.32; H 1.37 6.86 2.34"}}, {"copies": 10, "per_nm²": 10.8, "each_further_copy_eV": {"rev-vdW-DF2": 0.51, "r²SCAN+rVV10": 0.5, "optB88-vdW": 0.53, "RPBE": 1.18, "range": "0.68 eV, 100% of their mean size (0.03 eV without RPBE)", "signs": "agree"}, "mean_of_all_copies_eV": {"rev-vdW-DF2": -0.47, "r²SCAN+rVV10": -0.5, "optB88-vdW": -0.45, "RPBE": 0.1}, "in_rev-vdW-DF2": {"copies_by_their_bonds": {"N to 3 Ru": 6, "N to 4 Ru": 4}, "bonds_to_the_slab_Å": {"N–Ru": "1.97 to 2.24"}, "to_the_nearest_other_copy_Å": "2.79 to 2.83", "mean_bader_charge_e": -0.66, "work_function_eV": 2.57, "largest_move_of_a_slab_atom_Å": 0.18, "the_last_copy_is_bonded": "N to 3 Ru", "the_last_copy's_wavenumbers_cm-1": "382 451 607 713 747 3302", "structure_Å": "N -1.21 5.46 1.01; H -1.09 5.46 2.03; N -1.18 8.29 0.95; H -1.05 8.30 1.98; N 3.69 9.33 0.96; H 3.83 9.32 1.98; N 5.58 1.27 1.15; H 5.40 1.26 2.16; N -1.21 2.67 1.01; H -1.09 2.67 2.03; N 5.55 4.07 1.14; H 5.38 4.07 2.15; N 1.55 1.27 1.31; H 1.39 1.30 2.33; N 5.59 6.87 1.15; H 5.40 6.88 2.16; N 1.57 4.07 1.33; H 1.40 4.07 2.34; N 1.55 6.86 1.32; H 1.38 6.85 2.33"}}, {"copies": 11, "per_nm²": 11.9, "each_further_copy_eV": {"rev-vdW-DF2": 1.5, "r²SCAN+rVV10": 1.51, "optB88-vdW": 1.48, "RPBE": 2.06, "range": "0.58 eV, 35% of their mean size (0.03 eV without RPBE)", "signs": "agree"}, "mean_of_all_copies_eV": {"rev-vdW-DF2": -0.29, "r²SCAN+rVV10": -0.32, "optB88-vdW": -0.27, "RPBE": 0.28}, "in_rev-vdW-DF2": {"copies_by_their_bonds": {"N to 3 Ru": 6, "N to 4 Ru": 4, "N to 2 Ru": 1}, "bonds_to_the_slab_Å": {"N–Ru": "1.96 to 2.27"}, "to_the_nearest_other_copy_Å": "2.57 to 2.84", "mean_bader_charge_e": -0.64, "work_function_eV": 2.81, "largest_move_of_a_slab_atom_Å": 0.42, "the_last_copy_is_bonded": "N to 2 Ru", "the_last_copy's_wavenumbers_cm-1": "263 524 551 849 1020 3186", "structure_Å": "N 0.84 7.93 1.20; H 0.62 7.87 2.20; N 1.55 4.16 1.31; H 1.38 4.16 2.33; N 1.44 1.40 1.33; H 1.25 1.44 2.34; N -1.19 5.60 0.96; H -1.06 5.62 1.98; N 5.74 1.45 1.21; H 5.67 1.53 2.23; N -1.21 2.76 0.98; H -1.09 2.73 2.00; N 3.68 6.61 0.94; H 3.82 6.62 1.96; N 5.59 4.19 1.15; H 5.41 4.22 2.16; N -3.44 7.97 1.31; H -3.56 7.97 2.33; N 8.55 -0.04 0.98; H 8.69 -0.03 2.00; N -1.18 9.42 1.71; H -1.18 10.37 2.12"}}, {"copies": 12, "per_nm²": 13.0, "each_further_copy_eV": {"rev-vdW-DF2": 1.19, "r²SCAN+rVV10": 1.21, "optB88-vdW": 1.19, "RPBE": 1.8, "range": "0.61 eV, 45% of their mean size (0.02 eV without RPBE)", "signs": "agree"}, "mean_of_all_copies_eV": {"rev-vdW-DF2": -0.17, "r²SCAN+rVV10": -0.19, "optB88-vdW": -0.15, "RPBE": 0.41}, "in_rev-vdW-DF2": {"copies_by_their_bonds": {"N to 3 Ru": 6, "N to 4 Ru": 4, "N to 2 Ru": 2}, "bonds_to_the_slab_Å": {"N–Ru": "1.95 to 2.30"}, "to_the_nearest_other_copy_Å": "2.59 to 2.84", "mean_bader_charge_e": -0.63, "work_function_eV": 2.88, "largest_move_of_a_slab_atom_Å": 0.44, "the_last_copy_is_bonded": "N to 4 Ru", "the_last_copy's_wavenumbers_cm-1": "320 416 526 818 865 3294", "structure_Å": "N 3.66 9.43 0.95; H 3.80 9.46 1.97; N -3.44 7.97 1.30; H -3.57 7.96 2.32; N 5.76 4.31 1.21; H 5.68 4.40 2.23; N 0.84 7.91 1.20; H 0.63 7.86 2.20; N 1.43 4.23 1.31; H 1.24 4.24 2.32; N 3.70 2.73 1.68; H 3.69 3.64 2.18; N 1.34 1.35 1.34; H 1.15 1.36 2.35; N -1.20 5.62 0.93; H -1.08 5.61 1.95; N 5.88 1.36 1.29; H 5.81 1.36 2.31; N 3.70 -0.02 1.67; H 3.71 0.95 2.08; N -1.21 2.78 0.95; H -1.06 2.76 1.97; N 3.68 6.61 0.94; H 3.81 6.64 1.96"}}, {"copies": 13, "per_nm²": 14.0, "each_further_copy_eV": {"rev-vdW-DF2": 2.76, "r²SCAN+rVV10": 3.09, "optB88-vdW": 2.79, "RPBE": 3.42, "range": "0.66 eV, 22% of their mean size (0.33 eV without RPBE)", "signs": "agree"}, "mean_of_all_copies_eV": {"rev-vdW-DF2": 0.05, "r²SCAN+rVV10": 0.06, "optB88-vdW": 0.08, "RPBE": 0.64}, "in_rev-vdW-DF2": {"copies_by_their_bonds": {"N to 3 Ru": 7, "N to 2 Ru": 5, "N to 4 Ru": 1}, "bonds_to_the_slab_Å": {"N–Ru": "1.94 to 2.11"}, "to_the_nearest_other_copy_Å": "2.48 to 2.69", "mean_bader_charge_e": -0.57, "work_function_eV": 3.28, "largest_move_of_a_slab_atom_Å": 0.26, "the_last_copy_is_bonded": "N to 3 Ru", "the_last_copy's_wavenumbers_cm-1": "454 523 607 758 813 3292", "structure_Å": "N 1.34 9.49 1.19; H 1.14 9.46 2.19; N 3.82 5.43 1.50; H 3.89 6.32 2.04; N -1.06 4.07 1.50; H -1.00 3.19 2.04; N 1.50 6.84 1.26; H 1.23 6.85 2.25; N 6.37 2.67 1.25; H 6.11 2.68 2.25; N 1.43 4.09 1.25; H 1.25 4.11 2.27; N 6.32 5.41 1.26; H 6.14 5.39 2.27; N 3.75 0.06 1.47; H 3.84 1.03 1.94; N -1.06 6.77 1.44; H -0.99 5.84 1.95; N 3.81 2.70 1.46; H 3.88 3.62 1.97; N 1.29 1.41 1.28; H 1.16 1.44 2.30; N 3.84 9.49 0.88; H 4.04 9.49 1.89; N -3.59 8.10 1.28; H -3.72 8.07 2.30"}}, {"copies": 14, "per_nm²": 15.1, "each_further_copy_eV": {"rev-vdW-DF2": 1.06, "r²SCAN+rVV10": 1.17, "optB88-vdW": 1.09, "RPBE": 1.71, "range": "0.65 eV, 52% of their mean size (0.11 eV without RPBE)", "signs": "agree"}, "mean_of_all_copies_eV": {"rev-vdW-DF2": 0.13, "r²SCAN+rVV10": 0.14, "optB88-vdW": 0.15, "RPBE": 0.72}, "in_rev-vdW-DF2": {"copies_by_their_bonds": {"N to 3 Ru": 7, "N to 2 Ru": 7}, "bonds_to_the_slab_Å": {"N–Ru": "1.95 to 1.98"}, "to_the_nearest_other_copy_Å": "2.50", "mean_bader_charge_e": -0.54, "work_function_eV": 3.47, "largest_move_of_a_slab_atom_Å": 0.18, "the_last_copy_is_bonded": "N to 2 Ru", "the_last_copy's_wavenumbers_cm-1": "312 525 567 871 1041 2775", "structure_Å": "N 1.41 1.34 1.25; H 1.22 1.34 2.26; N -1.08 9.46 1.46; H -1.02 8.51 1.95; N 3.79 5.39 1.46; H 3.86 4.45 1.94; N 1.41 4.05 1.25; H 1.23 4.05 2.26; N 1.41 9.47 1.25; H 1.22 9.48 2.26; N 6.28 5.40 1.25; H 6.10 5.41 2.26; N -3.47 8.11 1.25; H -3.65 8.12 2.26; N -1.08 4.03 1.46; H -1.02 3.09 1.94; N 8.67 1.32 1.46; H 8.73 0.38 1.94; N 1.41 6.76 1.25; H 1.22 6.77 2.26; N 3.79 8.10 1.46; H 3.86 7.16 1.95; N -1.08 6.74 1.46; H -1.02 5.80 1.94; N 6.28 2.69 1.25; H 6.10 2.70 2.26; N 3.79 2.68 1.46; H 3.86 1.74 1.95"}}, {"copies": 15, "per_nm²": 16.2, "mean_of_all_copies_eV": {"rev-vdW-DF2": 0.35, "r²SCAN+rVV10": 0.36, "optB88-vdW": 0.37, "RPBE": 0.97}, "in_rev-vdW-DF2": {"copies_by_their_bonds": {"N to 4 Ru": 7, "N to 3 Ru": 7, "N to 1 Ru": 1}, "bonds_to_the_slab_Å": {"N–Ru": "1.95 to 2.14"}, "to_the_nearest_other_copy_Å": "2.49 to 2.62", "mean_bader_charge_e": -0.63, "work_function_eV": 3.05, "largest_move_of_a_slab_atom_Å": 0.87, "the_last_copy_is_bonded": "N to 1 Ru", "the_last_copy's_wavenumbers_cm-1": "190 242 270 500 901 3191", "structure_Å": "N -1.03 5.42 0.94; H -0.81 5.42 1.95; N 6.20 2.71 1.26; H 5.92 2.71 2.25; N 3.90 6.90 0.96; H 4.06 6.86 2.00; N -3.56 8.14 1.26; H -3.84 8.14 2.25; N -1.06 8.14 0.91; H -0.87 8.16 1.92; N 1.31 1.35 1.26; H 1.07 1.34 2.26; N 1.25 3.97 1.34; H 0.97 3.77 2.32; N 3.83 9.51 0.92; H 4.04 9.49 1.93; N 6.17 5.43 1.31; H 5.86 5.43 2.29; N 1.24 6.88 1.35; H 0.98 7.07 2.32; N 6.19 0.01 1.26; H 5.95 0.02 2.26; N 3.90 3.96 0.96; H 4.06 4.00 2.00; N -1.06 2.71 0.91; H -0.87 2.69 1.92; N 3.83 1.34 0.92; H 4.04 1.36 1.93; N 3.06 5.43 2.79; H 2.22 5.35 3.41"}}], "denser_layers": "The search stopped once further copies bound over 3.5 eV more weakly than a lone one on PET-MAD. Beyond 14 in the cell further copies bind over 3.5 eV more weakly than a lone one in rev-vdW-DF2, so those rows are forced packings. A real layer may saturate well before that, or take up more by rebuilding the face further.", "unevenness": "In rev-vdW-DF2 these counts lie above patches of a thinner and a denser layer: 13 (0.85 eV a cell). Either the copies gather into islands, or the denser layer rebuilds the face, or the cell or the search missed a lower arrangement.", "lower_structures": ["In rev-vdW-DF2, with 13 in the cell, a start in which two copies came within bonding distance ended 0.45 eV a cell lower, so that layer is at best metastable."], "whether_the_methods_agree_on_further_copies": {"margin_eV": 0.05, "on_each_member's_sign": {"agree": 7, "disagree": 1, "too_close_to_tell": 1}, "on_each_pair's_order": {"agree": 35, "disagree": 0, "too_close_to_tell": 1}}, "doubts": ["Some of these results are doubtful; see the notes after them."], "notes_on_the_results": {"doubts": ["With 15 in the cell, atoms of the slab move by up to 0.9 Å, which the listed structures don't show. So those energies include a lifting of atoms or a rebuilding of the face, which wasn't searched for itself. They can lie several eV a cell above the lowest, so no further copy's energy is listed between such a row and the next."]}, "run_times": ["a search for a fragment's layers with the learned potential PET-MAD (92 atoms): 1,321 s on 16 vCPUs (AMD EPYC).", "anneals by molecular dynamics, and relaxations with a learned potential, and not DFT, 10 runs (58 to 86 atoms): 74 to 154 s each on one shared H100.", "relaxations with a learned potential, and not DFT, 10 runs (58 to 86 atoms): 1 to 2 s each on one shared H100.", "rev-vdW-DF2 relaxation of a slab in our DFT code, 39 runs (56 to 86 atoms): 27 to 289 s each on 16 vCPUs (AMD EPYC, Intel Xeon).", "rev-vdW-DF2 single point on a slab in our DFT code, with a search for lower electronic states, 12 runs (56 to 86 atoms): 19 to 1,005 s each on 16 vCPUs (AMD EPYC, Intel Xeon).", "r²SCAN+rVV10 single point on a slab in our DFT code, with a search for lower electronic states, 11 runs (56 to 86 atoms): 109 to 495 s each on 16 vCPUs (AMD EPYC, Intel Xeon).", "optB88-vdW single point on a slab in our DFT code, with a search for lower electronic states, 11 runs (56 to 86 atoms): 34 to 96 s each on 16 vCPUs (AMD EPYC, Intel Xeon).", "RPBE single point on a slab in our DFT code, with a search for lower electronic states, 11 runs (56 to 86 atoms): 27 to 99 s each on 16 vCPUs (AMD EPYC, Intel Xeon).", "rev-vdW-DF2 force constants of an adsorbate by finite differences in our DFT code, 10 runs (58 to 86 atoms): 125 to 367 s each on 16 vCPUs (AMD EPYC, Intel Xeon)."]}